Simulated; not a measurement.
{"conductor": "NiSi (MnP type)", "space_group": "Pnma", "grain_boundary": "asymmetric 104° boundary (2 -3 5)/(-1 0 -1)", "guest": "Ni in place of Si", "series": ["Ni in place of Si at the asymmetric 104° boundary (2 -3 5)/(-1 0 -1) of NiSi (MnP type)", "1.58 guests per nm² at the asymmetric 104° boundary (2 -3 5)/(-1 0 -1) of NiSi (MnP type)"], "method_of_the_energies": "Plane-wave PAW DFT in our DFT code, at 0 K, without vibrations or spin–orbit coupling. The periodic cell has 324 atoms, and two boundaries about 15 Å apart, which an inversion makes alike. r²SCAN relaxed its atoms (to 0.015 eV/Å, on a coarser mesh, and without the program's test for saddles) and its third vector. The energies are single points on a mesh of 16 k-points in the whole zone, in a single layer along the normal, with a Gaussian smearing of 0.15 eV extrapolated to none, and with the search for lower electronic states on. Those in PBEsol and RPBE are on r²SCAN's structures, scaled evenly to each method's own bulk volume. The plane waves fade out smoothly around 480 eV in r²SCAN, 450 eV in PBEsol and 450 eV in RPBE. The segregation energy is the mean cost of moving a guest to the boundary from the perfect crystal, so a negative one favours the boundary. In the perfect crystal the guest is the same antisite, which needn't be the way in which the crystal takes up that excess. That cell is fixed, and has 144 sites and 74 k-points. Any of the host's formula units that are gained or lost count at the bulk's energy. The clean boundary has the same cutoffs and k-points.", "method_of_the_resistance": "Landauer transmission at zero bias between two semi-infinite perfect crystals, from plane-wave PAW DFT in our DFT code, in r²SCAN, PBEsol and LAK (the meta-GGA of Lebeda, Aschebrock and Kümmel), all on one structure. The junction's potential comes from a slab of 483 atoms, with about 15 Å or more of each crystal, k-points that span 38 Å or more, a Gaussian smearing of 0.1 eV and no search for lower electronic states. Each crystal's potential comes from a bulk run of its own. The plane waves fade out smoothly around 480 eV in r²SCAN, 360 eV in PBEsol and 570 eV in LAK. The conductance per area, G, is averaged over the electrons' energies at 300 K, with the atoms at rest, and is summed over 38 inequivalent k-points in r²SCAN, on a fixed mesh of 12×6. With G₁ and G₂ the perfect crystals' ballistic conductances, the specific resistance is 1/G − (1/G₁ + 1/G₂)/2, a formula that takes the arriving electrons' directions to be randomised. 1 fΩ m² is 10⁻¹⁵ Ω m². The junction is one boundary of the periodic cell, cut midway to the next on each side, and not relaxed again. The program's second, refined self-consistent run was left out.", "structure_found_by": "The clean boundary is the lowest that r²SCAN relaxed after a search on learned potentials. Each of its repeats was given 2 guests. 4 independent searches, and one more from their best, made 6,086 trials on the learned PET-MAD-XS, many with annealing, that varied the guests' places and the host's atoms. The learned PET-MAD ranked the best, and another learned potential annealed the lowest again. r²SCAN relaxed 17 candidates, and this is the lowest that ended soundly, as the relaxation's mesh ranked them. No larger repeat was tried, and the search kept the boundary to a layer about 10 Å thick. The host could rebuild, so the added resistance includes any change of the host's own form, and the segregation energy any gain that the clean boundary's search had missed. A guest here is one more Ni atom and one Si atom fewer, on no fixed site.", "tests": "For three lone O and C atoms at such boundaries in Ru and Cu, finer meshes at the boundary changed the segregation energy by at most 0.025 eV (2.5%). A finer sum over k-points, with 15 Å of each crystal in place of 11, changed the added resistance by at most 3% of itself. Thicker grains weren't tested with a guest. Without one, grains about 1.7 times as thick changed the resistance by 7% in MoSi2, by 4% in Cu and by under 2% in seven other conductors. On 15 ordered grain boundaries in 11 conductors, 25 Å of each crystal in the slab changed the resistance by at most 0.5%. As a second code, SIESTA with TBtrans repeated 21 of our smaller general boundaries and faults in PBEsol, on the same structures and by the same formula. Of those, 9 had guests, and all were drawn at random. Our DFT code's whole resistance differed from SIESTA's by a median 0.9%, and by at most 19%.", "lab_check": "We found no usable measurement of what a known amount of an impurity adds to a boundary's resistance. On elemental metals' clean boundaries this method missed its lab check, as in earlier studies, since real polycrystals resisted up to several times as much. These energies haven't been compared with measurements.", "geometry": {"chosen": "At random, from the boundaries with unlike planes on the two sides that fit a small periodic cell, are turned by over 15° and lie over 10° from a symmetric one. It stands for a general boundary, but isn't a draw from a real film's.", "lower grain": {"plane": "(2 -3 5)", "along_x": "[1 -1 -1]"}, "upper grain": {"plane": "(-1 0 -1)", "along_x": "[1 -1 -1]"}, "disorientation_deg": 104, "that_smallest_equivalent_rotation's_axis_from_the_boundary's_normal_deg": 90, "largest_strain_of_either_grain_in_the_plane_percent": 0.02, "r²SCAN_lattice_constants_A": [5.111, 3.345, 5.569]}, "doubts": ["The added resistance includes any change of the host's own form, which wasn't told apart from the guests' effect.", "Some of these results are doubtful; see the notes after them."], "guests_per_nm2": 1.58, "Ni_atoms_beyond_the_formula's_per_nm2": 3.2, "segregation_energy_eV": {"r²SCAN": -1.91, "PBEsol": -1.93, "RPBE": -1.74}, "resistance": {"r²SCAN": {"specific_resistance_fOhm_m2": 1.94, "conductance_per_fOhm_m2": 0.2772, "perfect_crystal's_ballistic_conductance_per_fOhm_m2": {"lower grain": 0.578, "upper grain": 0.624}, "percent_of_channels_reflected": {"lower grain": 52.0, "upper grain": 55.6}, "percent_that_must_reflect_for_want_of_a_channel_at_the_same_wavevector_of_this_cell": {"lower grain": 2.0, "upper grain": 9.0}, "change_in_the_resistance_on_every_other_k_point_percent": -2.3}, "PBEsol": {"specific_resistance_fOhm_m2": 1.87, "conductance_per_fOhm_m2": 0.2847, "perfect_crystal's_ballistic_conductance_per_fOhm_m2": {"lower grain": 0.584, "upper grain": 0.632}, "percent_of_channels_reflected": {"lower grain": 51.2, "upper grain": 55.0}, "percent_that_must_reflect_for_want_of_a_channel_at_the_same_wavevector_of_this_cell": {"lower grain": 2.0, "upper grain": 10.0}, "change_in_the_resistance_on_every_other_k_point_percent": -1.4}, "LAK": {"specific_resistance_fOhm_m2": 2.0, "conductance_per_fOhm_m2": 0.2718, "perfect_crystal's_ballistic_conductance_per_fOhm_m2": {"lower grain": 0.574, "upper grain": 0.617}, "percent_of_channels_reflected": {"lower grain": 52.7, "upper grain": 56.0}, "percent_that_must_reflect_for_want_of_a_channel_at_the_same_wavevector_of_this_cell": {"lower grain": 2.0, "upper grain": 9.0}, "change_in_the_resistance_on_every_other_k_point_percent": -2.2}}, "its_range_across_methods_as_percent_of_their_mean": 6.9, "resistivity_that_one_such_boundary_across_a_line_every_10_nm_would_add_uOhm_cm": {"r²SCAN": 19.4, "PBEsol": 18.7, "LAK": 20.0}, "the_clean_boundary": {"r²SCAN_energy_J_m2": 0.93, "specific_resistance_fOhm_m2": {"r²SCAN": 1.94, "PBEsol": 1.85, "LAK": 2.01}}, "added_resistance": {"fOhm_m2": {"r²SCAN": 0.004, "PBEsol": 0.016, "LAK": -0.011}, "as_percent_of_the_clean": {"r²SCAN": 0.2, "PBEsol": 0.8, "LAK": -0.6}, "agreement": "It's within our margin of 1.5% in every method.", "fOhm_m2_on_every_other_k_point": {"r²SCAN": -0.012, "PBEsol": -0.002, "LAK": -0.033}}, "the_boundary": {"about": "In r²SCAN, against the perfect crystal with as many atoms, so that the excess volume and the changes in pairs include the change of composition. An atom is disturbed if its dozen or so nearest neighbours lie, as a root mean square, over 0.23 Å from their places on either side, where one of the wrong element counts as missing. A guest's neighbours reach to 1.25 times its shortest bond to another element, allowing for the atoms' sizes.", "the_guest_in_the_bulk": {"sort": "in an atom's place", "neighbours_A": [["Si", 2.37], ["Si", 2.37], ["Ni", 2.41], ["Ni", 2.41], ["Ni", 2.43], ["Ni", 2.46], ["Ni", 2.54], ["Ni", 2.54], ["Si", 2.93]], "Voronoi_volume_A3": 12.7, "Bader_charge_e": -0.1}, "host's_atoms_gained_by_each_repeat": 2, "with_the_guests": {"repeat's_area_A2": 126.4, "excess_volume_A3_per_A2": 0.04, "disturbed_atoms_per_nm2": 49.8, "thickness_of_their_layer_A": 6.8, "change_in_pairs_within_2.52_A_per_nm2": {"Si–Si": 0.8, "Si–Ni": -10.3, "Ni–Ni": 13.4}, "shortest_distances_A": {"Si–Si": {"here": 2.41, "in_the_bulk": 2.65}, "Si–Ni": {"here": 2.19, "in_the_bulk": 2.26}, "Ni–Ni": {"here": 2.35, "in_the_bulk": 2.64}}, "roomiest_hole's_distance_to_its_atoms_A": {"here": 2.15, "in_the_bulk": 1.93}}, "clean": {"repeat's_area_A2": 126.4, "excess_volume_A3_per_A2": 0.2, "disturbed_atoms_per_nm2": 48.3, "thickness_of_their_layer_A": 6.7, "change_in_pairs_within_2.52_A_per_nm2": {"Si–Si": 1.6, "Si–Ni": -14.2, "Ni–Ni": 7.9}, "shortest_distances_A": {"Si–Si": {"here": 2.36, "in_the_bulk": 2.65}, "Si–Ni": {"here": 2.2, "in_the_bulk": 2.26}, "Ni–Ni": {"here": 2.42, "in_the_bulk": 2.64}}, "roomiest_hole's_distance_to_its_atoms_A": {"here": 2.14, "in_the_bulk": 1.93}}}, "structure": {"repeat_in_the_plane_A": [[8.2657, 0.0, 0.0], [-1.4951, 15.2944, 0.0]], "lower_crystal": {"fills_the_heights_below_A": -0.118, "vectors_A": [[8.2657, 0.0, 0.0], [-1.4951, 15.2944, 0.0], [-1.8056, -5.7854, 0.753]], "atoms_A": [["Ni", 2.729, -13.606, 2.041], ["Ni", 5.459, -11.601, -0.242], ["Ni", 6.58, -9.536, 0.972], ["Ni", 3.85, -11.541, 3.254], ["Si", 5.542, -13.975, 0.018], ["Si", 3.438, -11.583, 0.986], ["Si", 3.768, -9.167, 2.994], ["Si", 5.871, -11.559, 2.026]]}, "atoms_between_A": [["Si", 4.001, 1.321, -0.025], ["Si", 2.77, 13.974, 0.025], ["Si", 3.804, 9.488, 0.301], ["Ni", 6.945, 11.557, 0.327], ["Ni", 2.865, 11.601, 0.358], ["Si", 1.227, 0.0, 0.502], ["Ni", 0.706, 13.205, 0.602], ["Ni", 4.882, 13.268, 0.636], ["Si", 0.908, 8.212, 0.794], ["Si", 1.879, 3.714, 0.85], ["Si", 0.807, 10.838, 0.873], ["Ni", 5.036, 5.773, 0.885], ["Ni", 0.946, 5.831, 0.904], ["Ni", 7.116, 7.428, 1.257], ["Ni", 3.025, 7.481, 1.274], ["Si", 6.221, 9.549, 1.373], ["Si", 7.32, 2.39, 1.392], ["Si", 7.146, 5.035, 1.397], ["Ni", 1.781, 15.267, 1.725], ["Ni", 7.462, 0.036, 1.75], ["Si", 6.941, 13.241, 1.847], ["Si", 4.285, 3.722, 1.903], ["Ni", 1.19, 1.708, 1.956], ["Ni", 5.257, 1.635, 1.957], ["Si", 3.908, 14.576, 2.351], ["Si", 4.117, 11.926, 2.361], ["Si", 5.102, 7.436, 2.458], ["Ni", 0.018, 9.503, 2.574], ["Ni", 4.204, 9.552, 2.592], ["Si", 1.112, 13.271, 2.878], ["Ni", 2.051, 11.158, 2.895], ["Ni", 6.232, 11.211, 2.915], ["Si", 2.165, 6.171, 2.938], ["Ni", 6.334, 3.698, 3.085], ["Ni", 2.254, 3.786, 3.101], ["Si", 2.163, 8.809, 3.122], ["Si", 3.206, 1.667, 3.203], ["Ni", 0.109, 5.385, 3.382], ["Ni", 4.288, 5.42, 3.396], ["Si", 7.51, 7.528, 3.565], ["Si", 0.209, 3.016, 3.667], ["Si", 0.462, 0.367, 3.719], ["Ni", 3.161, 13.22, 4.079], ["Si", 0.021, 11.186, 4.095], ["Ni", -0.904, 13.296, 4.112], ["Si", 5.658, 1.669, 4.221], ["Ni", 5.169, 14.886, 4.346], ["Ni", 1.057, 14.954, 4.378], ["Si", 6.331, 5.395, 4.538], ["Si", 5.291, 12.543, 4.663], ["Si", 5.427, 9.925, 4.671], ["Ni", 5.501, 7.54, 4.725], ["Ni", 1.313, 7.481, 4.728], ["Si", 3.445, 4.066, 5.099], ["Si", 3.413, 6.728, 5.14], ["Ni", -0.732, 9.176, 5.195], ["Si", 2.409, 11.206, 5.208], ["Ni", 3.392, 9.086, 5.274], ["Ni", 7.729, 1.684, 5.348], ["Ni", 3.606, 1.703, 5.443], ["Si", 3.115, 14.893, 5.588], ["Si", 0.384, 5.388, 5.666], ["Ni", 5.586, 3.392, 5.666], ["Ni", 1.393, 3.307, 5.723], ["Si", 1.531, 0.965, 6.127], ["Si", 0.369, 13.619, 6.183], ["Ni", 0.319, 11.289, 6.353], ["Ni", 4.459, 11.213, 6.357], ["Si", 1.366, 9.181, 6.46], ["Ni", 6.504, 12.879, 6.616], ["Si", 5.714, 15.124, 6.634], ["Ni", 2.431, 5.402, 6.73], ["Ni", 6.588, 5.513, 6.759], ["Ni", 2.467, 12.864, 6.8], ["Si", 6.748, 7.843, 6.873], ["Si", 7.569, 3.31, 6.915], ["Ni", 4.611, 7.125, 7.041], ["Si", 6.535, 10.47, 7.065], ["Ni", 0.638, 7.119, 7.096], ["Si", 4.519, 4.661, 7.355], ["Si", 4.803, 2.127, 7.389], ["Ni", 3.567, 15.187, 7.747], ["Si", 4.071, 9.326, 7.759], ["Ni", -0.489, 14.877, 7.87], ["Si", 4.593, 12.933, 7.873], ["Ni", 2.805, 1.289, 8.047], ["Si", 1.774, 3.587, 8.104], ["Si", 2.811, 6.933, 8.331], ["Si", 1.2, 11.118, 8.438], ["Si", 1.585, 14.306, 8.507], ["Ni", -0.87, 11.828, 8.772], ["Ni", 3.366, 11.328, 8.775], ["Ni", 2.027, 9.023, 8.844], ["Ni", 6.124, 8.889, 8.847], ["Ni", 5.668, 14.581, 8.875], ["Si", 7.104, 5.078, 8.919], ["Si", -0.029, 7.981, 9.014], ["Si", 6.454, 1.514, 9.039], ["Ni", 3.792, 3.245, 9.073], ["Ni", -0.222, 3.099, 9.099], ["Ni", 0.986, 5.731, 9.121], ["Ni", 5.029, 5.854, 9.187], ["Ni", 3.393, 13.745, 9.801], ["Si", -0.762, 13.802, 10.157], ["Ni", 4.42, 0.876, 10.158], ["Ni", 1.212, 12.689, 10.201], ["Ni", 5.458, 12.63, 10.298], ["Ni", 0.192, 0.8, 10.3], ["Si", 2.294, 1.668, 10.311], ["Ni", 0.135, 9.878, 10.312], ["Ni", 4.208, 9.677, 10.371], ["Si", 6.294, 10.612, 10.46], ["Ni", 5.861, 3.775, 10.465], ["Ni", 7.119, 6.762, 10.513], ["Ni", 1.685, 3.839, 10.537], ["Ni", 2.938, 6.875, 10.555], ["Si", 5.08, 7.643, 10.644], ["Si", 3.767, 4.748, 10.735], ["Si", 4.877, 15.07, 10.984], ["Si", 3.365, 11.793, 11.015], ["Si", 2.121, 8.968, 11.161], ["Si", 7.852, 2.865, 11.316], ["Si", 0.893, 5.932, 11.326], ["Si", 2.253, 14.307, 11.676], ["Si", 5.299, 2.078, 11.83], ["Si", 1.039, 11.227, 11.937], ["Si", -0.217, 8.233, 11.978], ["Si", 6.737, 5.129, 12.032], ["Si", 1.084, 0.246, 12.305], ["Si", 6.403, 12.435, 12.373], ["Ni", 0.249, 13.37, 12.518], ["Si", 5.15, 9.419, 12.526], ["Ni", 3.209, 1.119, 12.541], ["Ni", 4.337, 13.379, 12.559], ["Si", 2.555, 3.327, 12.574], ["Si", 3.893, 6.437, 12.669], ["Ni", 7.272, 1.098, 12.674], ["Ni", -1.004, 10.305, 12.684], ["Ni", 3.086, 10.319, 12.756], ["Ni", 4.666, 4.248, 12.783], ["Ni", 6.008, 7.303, 12.806], ["Ni", 1.821, 7.379, 12.834], ["Ni", 0.501, 4.277, 12.857], ["Ni", 6.555, 14.229, 13.943], ["Ni", 2.367, 14.267, 13.989], ["Ni", 1.167, 2.002, 13.99], ["Ni", 5.251, 2.045, 14.085], ["Ni", 5.244, 11.19, 14.094], ["Ni", 2.599, 5.17, 14.176], ["Si", 4.485, 15.143, 14.179], ["Ni", 1.056, 11.217, 14.184], ["Ni", 3.962, 8.223, 14.216], ["Si", 7.368, 2.942, 14.238], ["Si", 3.18, 12.125, 14.242], ["Ni", -0.233, 8.233, 14.254], ["Ni", 6.664, 5.162, 14.255], ["Si", 0.53, 6.073, 14.39], ["Si", 1.895, 9.099, 14.436], ["Si", 0.302, 13.36, 14.788], ["Si", 3.177, 1.112, 14.808], ["Si", -0.996, 10.335, 14.971], ["Si", 4.607, 4.235, 15.023], ["Si", 5.986, 7.318, 15.061]], "upper_crystal": {"fills_the_heights_above_A": 15.287, "vectors_A": [[-1.3541, -3.0589, 0.0], [6.9116, -3.0589, 0.0], [-3.16, 1.3985, 3.7652]], "atoms_A": [["Ni", 0.071, 2.545, 16.429], ["Ni", 2.802, -0.493, 16.487], ["Ni", 3.923, -0.989, 14.144], ["Ni", 1.193, 2.048, 14.086], ["Si", 2.884, 1.3, 18.065], ["Si", 0.781, 0.402, 15.646], ["Si", 1.111, 0.256, 12.509], ["Si", 3.214, 1.154, 14.927]]}}, "notes_on_the_results": {"doubts": ["Atoms in the middle between the two boundaries lie up to 0.2 Å from the crystal's sites, so the junction is strained where it meets the perfect crystals, and a longer cell may give other values.", "In r²SCAN, PBEsol and LAK: a crystal's potential in the slab strays from its bulk's by over 0.15 eV somewhere, so the slab may be too short."]}, "run_times": ["search for the boundary's low forms, on the learned potentials PET-MAD-XS and PET-MAD, 5 runs: 7,934 to 8,105 s each on 32 vCPUs (AMD EPYC, Intel Xeon).", "anneals by molecular dynamics, and relaxations with a learned potential, and not DFT, 2 runs (324 to 328 atoms): 673 to 796 s each on one shared H100.", "r²SCAN relaxation of a form of the boundary, in our DFT code, 17 runs (324 to 328 atoms): 14 to 24 s each on one H100.", "r²SCAN relaxation of the guest in the perfect crystal, in our DFT code (144 atoms): 11 s on one H100.", "r²SCAN single point of the perfect supercell, in our DFT code, 2 runs (144 atoms): 9 to 43 s each on one H100.", "r²SCAN single point of the guest in the perfect crystal, in our DFT code (144 atoms): 62 s on one H100.", "PBEsol relaxation of the bulk, in our DFT code (8 atoms): 23 s on 16 vCPUs (AMD EPYC).", "PBEsol single point of the guest in the perfect crystal, in our DFT code (144 atoms): 40 s on one H100.", "PBEsol single point of the perfect supercell, in our DFT code (144 atoms): 31 s on one H100.", "RPBE relaxation of the bulk, in our DFT code (8 atoms): 23 s on 16 vCPUs (AMD EPYC).", "RPBE single point of the guest in the perfect crystal, in our DFT code (144 atoms): 39 s on one H100.", "RPBE single point of the perfect supercell, in our DFT code (144 atoms): 28 s on one H100.", "r²SCAN single point of the bicrystal with its guests, in our DFT code (324 atoms): 77 s on one H100.", "r²SCAN single points of the grains' perfect crystals, in our DFT code (8 atoms): 15 s on one H200.", "PBEsol single point of the bicrystal with its guests, in our DFT code (324 atoms): 34 s on one H100.", "PBEsol single points of the grains' perfect crystals, in our DFT code (8 atoms): 13 s on one H200.", "RPBE single point of the bicrystal with its guests, in our DFT code (324 atoms): 39 s on one H100.", "RPBE single points of the grains' perfect crystals, in our DFT code (8 atoms): 17 s on one H200.", "r²SCAN single point of the bicrystal, in our DFT code (320 atoms): 67 s on one H200.", "PBEsol single point of the bicrystal, in our DFT code (320 atoms): 29 s on one H200.", "RPBE single point of the bicrystal, in our DFT code (320 atoms): 28 s on one H200.", "r²SCAN transmission in our DFT code, 2 runs (481 to 483 atoms): 240 to 241 s each on one H100.", "PBEsol transmission in our DFT code, 2 runs (481 to 483 atoms): 190 to 227 s each on one H100.", "LAK transmission in our DFT code, 2 runs (481 to 483 atoms): 511 to 548 s each on one H100."]}